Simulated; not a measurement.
{"formula": "Cs3NaPb4", "space_group": "Cmcm", "property": "lattice thermal conductivity", "of": {"temperature_K": 300}, "method": {"name": "the phonons' Boltzmann equation with three-phonon, four-phonon and isotope scattering, and wave-like tunnelling between branches, on forces from r²SCAN", "program": "The DFT code, phono3py 4.13 and FourPhonon 1.3, with our own scripts for the force constants", "known_error": "In our test of r²SCAN near 300 K on 7 crystals with such strongly damped phonons, it was typically a factor of 1.4 from the measured value, and mostly too low."}, "notes": ["The conductivity is a mean over directions, for the perfect lattice as it is at 0 K, whether or not that survives to this temperature.", "The force constants were fitted to the forces in 86 randomly displaced supercells, with Born charges found by perturbation theory with r²SCAN.", "The strongest bonds set the cubic forces' share, which says little of a loosely held atom.", "The carriers' medians are weighted by the heat that each mode carries, and that of the free path needn't be the product of the other two. These medians follow whichever modes still carry the heat, so more scattering can raise them.", "Branches are counted from the lowest at each wavevector.", "The phonons' mesh has 378 wavevectors, and a listed mode's share of the heat is that of all its equivalent wavevectors together. The modes nearest Γ also stand for the longer waves that the mesh misses, so their shares, and those of the lowest frequencies, depend on the mesh. The four-phonon rates are sampled at random, so the lifetime and share of a mode that is scattered mostly that way can be far off.", "Tunnelling between branches is in the conductivity, and is left out of the shares of the heat and of the medians.", "An element's sites are numbered in the order in which the structure lists them.", "Wavevectors q are in the reciprocal axes of the conventional cell. After ≡ comes the shortest equivalent one.", "The vibrations are calculated without spin–orbit coupling, which can shift them with such heavy atoms."], "caution": "Some of these results are doubtful; see the notes after them.", "values": {"conductivity_W_per_m_K": 0.18, "conductivity_by_axis_W_per_m_K": {"a": 0.19, "b": 0.16, "c": 0.19}, "isotopically_pure_conductivity_W_per_m_K": 0.18, "conductivity_in_100_nm_grains_W_per_m_K": 0.16, "conductivity_by_axis_within_one_100_nm_grain_W_per_m_K": {"a": 0.16, "b": 0.14, "c": 0.17}, "frequency_below_which_heat_is_carried_in_100_nm_grains_cm-1": {"50%": 15, "90%": 47}, "percent_of_heat_by_the_lowest_three_branches_in_100_nm_grains": 69, "lattice_thermal_diffusivity_mm2_per_s": 0.2, "isochoric_heat_capacity_MJ_per_m3_K": 0.9, "heat_carriers": {"median_free_path_nm": 9.8, "median_speed_km_per_s": 0.88, "median_lifetime_ps": 8.9, "percent_of_heat_capacity_that_carries_half_the_heat": 0.67}, "frequency_below_which_heat_is_carried_cm-1": {"50%": 14, "90%": 44}, "percent_of_heat_by_frequency_cm-1": {"0 to 10": 32, "10 to 20": 41, "20 to 30": 9, "30 to 40": 6, "40 to 50": 4, "50 to 60": 1, "60 to 70": 2, "over 70": 4}, "percent_of_heat_by_branch": {"1": 20, "2": 25, "3": 28, "4": 3, "5": 0, "6": 1, "7 to 48": 21}, "modes_that_carry_the_most_heat": [{"branch": 3, "at": "q = (1/9, 0, 0)", "equivalent_wavevectors": 2, "frequency_cm-1": 9, "speed_km_per_s": 1.8, "lifetime_ps": 40, "percent_of_heat": 5.0}, {"branch": 3, "at": "q = (0, 1/3, 0)", "equivalent_wavevectors": 2, "frequency_cm-1": 12, "speed_km_per_s": 1.7, "lifetime_ps": 23, "percent_of_heat": 3.4}, {"branch": 3, "at": "q = (1/9, 0, 1/7)", "equivalent_wavevectors": 4, "frequency_cm-1": 12, "speed_km_per_s": 1.6, "lifetime_ps": 19, "percent_of_heat": 3.3}, {"branch": 3, "at": "q = (0, 0, 1/7)", "equivalent_wavevectors": 2, "frequency_cm-1": 8, "speed_km_per_s": 1.7, "lifetime_ps": 33, "percent_of_heat": 2.9}, {"branch": 3, "at": "q = (1/9, 1/3, 0)", "equivalent_wavevectors": 4, "frequency_cm-1": 14, "speed_km_per_s": 1.6, "lifetime_ps": 12, "percent_of_heat": 2.5}, {"branch": 3, "at": "q = (0, 1/3, 1/7)", "equivalent_wavevectors": 4, "frequency_cm-1": 14, "speed_km_per_s": 1.6, "lifetime_ps": 12, "percent_of_heat": 2.4}, {"branch": 3, "at": "q = (1/9, 1/3, 1/7)", "equivalent_wavevectors": 8, "frequency_cm-1": 16, "speed_km_per_s": 1.4, "lifetime_ps": 8.5, "percent_of_heat": 2.4}, {"branch": 2, "at": "q = (1/9, 0, 0)", "equivalent_wavevectors": 2, "frequency_cm-1": 5, "speed_km_per_s": 1.0, "lifetime_ps": 53, "percent_of_heat": 2.2}], "heat_capacity_weighted_anharmonic_linewidth_percent_of_frequency": 5.5, "that_linewidth_without_four_phonon_scattering_percent": 3.4, "cubic_forces_at_classical_thermal_displacements_percent_of_harmonic": 26, "four_phonon_percent_of_heat_carrying_phonons_scattering": 15, "tunnelling_percent_of_conductivity": 26}, "structure": {"cell": {"a": 7.416, "b": 17.507, "c": 11.175}, "sites": [["Cs", "4c", 0, 0.2373, 0.25], ["Cs", "8f", 0, 0.3885, 0.5548], ["Na", "4a", 0, 0, 0], ["Pb", "8f", 0, 0.1715, 0.6137], ["Pb", "8g", 0.2179, 0.9528, 0.25]], "relaxed_in": "r²SCAN", "starting_structure": "a measured one from the Crystallography Open Database"}, "ground_state": {"method": "r²SCAN", "program": "dft", "energy_above_hull_meV_per_atom": 0, "magnetic_order": "none"}, "notes_on_the_results": {"notes": ["The conductivity would be 25% higher without four-phonon scattering, and unchanged in the relaxation-time approximation.", "Our own correction for the longest sound waves, which phono3py's mesh samples poorly, gives 12% of the conductivity.", "The grains' walls are taken to scatter every phonon. The conductivity in grains includes 0.05 W/(m K) of tunnelling, which was calculated again with the walls' scattering added to the modes' widths. The values by axis within one grain include tunnelling.", "Tunnelling isn't calculated again for the mean values without four-phonon scattering and with one isotope of each element, but is held at 0.05 W/(m K).", "By the fitted force constants, the lowest optical mode at Γ is 21 cm⁻¹, moving the atoms mostly along a, with 90% of its kinetic energy on Pb (69% on Pb1 and 20% on Pb2) and 10% on Cs (10% on Cs1); and the lowest mode of the waves that double the cell, at the zone-boundary point q = (1, 0, 0) ≡ (0, 1, 0), is 12 cm⁻¹, moving the atoms mostly along c, with 79% of its kinetic energy on Pb (52% on Pb1 and 27% on Pb2) and 20% on Cs (19% on Cs2). Under 40 cm⁻¹ the fit can be off by tens of cm⁻¹, and can hide a weak instability. A mode can be low because its atoms are heavy, so these shares needn't show which atom is held most loosely.", "At 300 K its phonons are strongly damped. Heat then also shifts their frequencies, which is left out, and can change the value by a third or more.", "A separate calculation of its harmonic spectrum, by frozen waves, found no imaginary mode at its own wavevectors.", "The remaining notes are on the crystal's structure and ground state.", "Spin–orbit coupling narrows the gap in r²SCAN little, if at all. In our tests on such compounds of Pb, Bi or Po, that gap was typically 20 to 30% narrower than HSE06's, which may itself be too wide."]}, "run_times": {"this_property": ["Drawing of randomly displaced supercells: 1 s on 4 vCPUs (AMD EPYC).", "r²SCAN single point, 90 runs: from 8 s (64 atoms, 2 k-points) to 62 s (80 atoms, 2×2×2 k-mesh) on 16 vCPUs, summing to 37 min.", "r²SCAN DFPT permittivity and Born charges with their ground state (16 atoms, 45 k-points, 360-point k-mesh for the density and further k-points of its own for the field's response): 8.5 min on 16 vCPUs (AMD EPYC).", "phono3py and FourPhonon, phonon Boltzmann transport with three-phonon scattering and randomly sampled four-phonon processes, after a fit of force constants to given forces (16 atoms, 378 three-phonon q-points): 2.7 min on 16 vCPUs (AMD EPYC).", "Together these used 13 vCPU-hours."]}}